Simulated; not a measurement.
{"formula": "TeO2", "space_group": "P4_12_12", "property": "point defect", "of": {"defect": "interstitial Te"}, "method": {"name": "HSE06 supercell at one k-point, with the atoms held where r²SCAN left them after a search in PBEsol, and corrected for its size", "program": "VASP 6.6.1, with our DFT code for the band gap and the permittivities, and pydefect 0.10.1 for the correction", "known_error": "This sort of defect wasn't checked systematically, but donors' levels deeper than 0.1 eV were 0.3 eV from measured ones on average, and anion vacancies' 0.5 eV."}, "notes": ["Charges from +4 to −2 were calculated, in a supercell of 48 atoms whose images lie 9.7 Å apart. There, at one mean-value k-point, away from Γ, VASP relaxed 27 defect structures with PBEsol, and then, with r²SCAN, the best at each charge that the defect held. A relaxation stops, often at its first step in the second functional, once it is predicted to gain under 4 meV more in the first or 8 meV in the second, and that gain is counted. One that runs out of steps may have up to 50 meV left. The size correction (after Kumagai and Oba) uses a static permittivity of 20 to 24 by axis.", "Only the nearest neighbours are listed, so longer bonds may be left out.", "The remaining notes are on the crystal's structure and ground state.", "The gap in r²SCAN is typically 20 to 30% too narrow, by our tests."], "caution": "Some of these results are doubtful; see the notes after them.", "values": {"host_band_gap_eV": 4.16, "stable_charges": [4, 2, 0, -2], "transition_levels": [{"charges": "+4/+2", "above_valence_band_eV": 1.75, "below_conduction_band_eV": 2.4}, {"charges": "+2/0", "above_valence_band_eV": 2.77, "below_conduction_band_eV": 1.38}, {"charges": "0/-2", "above_valence_band_eV": 3.26, "below_conduction_band_eV": 0.9}]}, "structure": {"cell": {"a": 4.845, "c": 7.704}, "sites": [["Te", "4a", 0.0299, 0.0299, 0], ["O", "8b", 0.1388, 0.262, 0.184]], "relaxed_in": "r²SCAN", "starting_structure": "a measured one from the Crystallography Open Database"}, "ground_state": {"method": "r²SCAN", "program": "our DFT code", "energy_above_hull_meV_per_atom": 0, "magnetic_order": "none"}, "notes_on_the_results": {"notes": ["From another starting structure this defect rearranged the whole cell, so a lower form exists, its energies are upper limits, and its levels may be wrong.", "VASP then ran HSE06 on eight of the defect's structures and on the perfect cell, with the atoms held. Those are the states that were stable in r²SCAN or might become so, and the hybrid hasn't tested any other charge. The valence-band top is the perfect cell's highest level, moved by r²SCAN's step from its k-point to the true top, and the gap of 4.2 eV is HSE06's by our DFT code. These values leave out spin–orbit coupling, which narrows the ground state's gap by 0.09 eV.", "As the Fermi level rises through the gap, the defect's charge goes from +4 to +2, then 0, then −2. (+4/+2) lies 1.75 eV above the valence-band top and 2.40 eV below the conduction-band bottom. It takes more than one electron at once (negative U), and there the charge +3 lies 0.77 eV higher. (+2/0) lies 2.77 eV above the valence-band top and 1.38 eV below the conduction-band bottom. It takes more than one electron at once (negative U), and there the charge +1 lies 0.48 eV higher. (0/−2) lies 3.26 eV above the valence-band top and 0.90 eV below the conduction-band bottom. It takes more than one electron at once (negative U), and there the charge −1 lies 0.47 eV higher.", "Counting from the valence-band top, the study from r²SCAN's energies, in the same gap, has (+4/+2) at 1.69 eV; (+2/0) at 2.67 eV; (0/−2) at 3.14 eV.", "At a charge of +4, it has 3 O at 1.90 to 1.98 Å, and one Te atom has moved 0.8 Å away from it. At a charge of +2, it has 3 O at 1.89 to 2.25 Å, and one Te atom has moved 1.5 Å away from it. At a charge of 0, it has 2 O at 2.02 to 2.34 Å, and one Te atom has moved 1.2 Å away from it. At a charge of −2, it has 2 O at 2.06 to 2.21 Å, and one Te atom has moved 1.2 Å away from it.", "At a charge of 0, HSE06 leaves a force of 0.7 eV/Å, net of any in the perfect cell, on an atom, so that state might gain up to some tenths of an eV by relaxing.", "At a charge of +4, 0 and −2 at least one starting structure didn't settle, or rearranged the whole cell, and is left out.", "HSE06 often makes so wide a gap too narrow, by a few tenths of an eV or, in the widest, by over 2 eV, so levels may lie further from one edge or both than is given, and one just inside the true gap may be missed.", "Another form of this crystal is 1 meV per atom lower, so this one may be unstable to a distortion that this supercell can't hold."]}, "run_times": {"this_property": ["Our DFT code, r²SCAN single point (12 atoms, 75 k-points): 4 s on 4 vCPUs (AMD EPYC).", "Our DFT code, HSE06 single point with band energies (12 atoms, 32 k-points, bands at 2 k-points): 31 s on 16 vCPUs (Intel Xeon).", "Our DFT code, r²SCAN single point with band energies (12 atoms, 108 k-points, bands at 4 k-points): 9 s on 4 vCPUs (Intel Xeon).", "Our DFT code, r²SCAN DFPT Γ-point phonons, permittivity and Born charges with their ground state (12 atoms, 75 k-points, 75-point k-mesh for the density and further k-points of its own for the field's response): 18 s on 16 vCPUs (AMD EPYC).", "pydefect, finite-size charge corrections, 38 runs: 2 to 3 s each on 4 vCPUs, summing to 79 s.", "Its runs, timed or not, include those on the perfect crystal, and the semilocal search for the defect's structures."]}}